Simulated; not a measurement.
{"formula": "Lu6WO12", "space_group": "R-3", "property": "quasiparticle band gap", "method": {"name": "G₀W₀ from r²SCAN with the DFT code's correction for the incomplete basis and the self-energy's off-diagonal terms, without phonons or spin–orbit coupling, but for the values that name the coupling", "program": "The DFT code, with the basis correction and the off-diagonal terms from", "known_error": "In our tests on 3 compounds of Lu, G₀W₀ from r²SCAN with the basis correction and the self-energy's diagonal alone was 0.5 eV (8%) wider than the one measured band gap, of 5.79 eV. It lay from 0 to 0.12 eV below the 2 measured optical gaps, which excitons can lower, and differed from them by 4% in the median. Spin–orbit coupling was included in 2 of those tests. This record also has the off-diagonal terms, which usually narrow the gaps of Lu's oxides. With them and with spin–orbit coupling, in one compound of Lu, G₀W₀ from r²SCAN was 0.1 eV (1%) wider than the one measured band gap, of 5.79 eV."}, "notes": ["For the gap with spin–orbit coupling, each band edge is moved as the coupling moves it in r²SCAN.", "r²SCAN puts lutetium's filled 4f level too high, so the change that the coupling makes there may be far too large.", "Excitons absorb light below this gap: by some tens of meV in a covalent semiconductor, by up to several tenths of an eV in an oxide, and by 1 to 4 eV where molecular ions or separate groups, such as NO₂⁻ or VO₄³⁻, hold them.", "Coordinates of k are in the reciprocal axes of the conventional cell."], "caution": "Some of these results are doubtful; see the notes after them.", "values": {"band_gap_eV": 5.02, "gap_type": "indirect, but nearly direct", "valence_top_at": "near k = (0.4, −0.33, 0.23)", "conduction_bottom_at": "zone-boundary point k = (0.5, 0.5, 0)", "least_direct_gap_eV": 5.06, "least_direct_gap_at": "near k = (0.57, 0.33, 0.02)", "numerical_error_eV": 0.25, "quasiparticle_weight_at_valence_top": 0.78, "quasiparticle_weight_at_conduction_bottom": 0.79, "gap_between_the_same_states_in_r²SCAN_eV": 3.06, "gap_between_the_same_states_with_bare_exchange_eV": 15.6, "band_gap_with_spin_orbit_eV": 4.77, "gap_type_with_spin_orbit": "indirect", "valence_top_with_spin_orbit_at": "Γ", "least_direct_gap_with_spin_orbit_eV": 4.84}, "structure": {"cell": {"a": 9.601, "c": 9.118}, "sites": [["Lu", "18f", 0.0395, 0.2535, 0.6422], ["W", "3a", 0, 0, 0], ["O", "18f", 0.0301, 0.2209, 0.3981], ["O", "18f", 0.0338, 0.1836, 0.8852]], "relaxed_in": "r²SCAN", "starting_structure": "a calculated one from the Alexandria database"}, "ground_state": {"method": "r²SCAN", "program": "dft", "energy_above_hull_meV_per_atom": 0, "band_gap_eV": 3.05, "band_gap_with_spin_orbit_eV": 2.81, "magnetic_order": "none"}, "notes_on_the_results": {"notes": ["Other k-points, in another valley or along a flat band, lie so near an edge in energy that whether the gap is direct is too close to tell. Taken at face value, the valence band is 0.04 eV lower at Γ than at a point near k = (0.4, −0.33, 0.23), and the conduction band is about as high at a point near k = (0.02, 0.92, 0.02) as at the zone-boundary point k = (0.5, 0.5, 0).", "In r²SCAN the conduction-band bottom is at a point near k = (0.02, 0.92, 0.02), where G₀W₀'s band is too near its own bottom to tell which is lower.", "On 32 k-points, with the screening and the empty bands cut off at 100 eV, G₀W₀'s gap is an unconverged 5.31 eV between the two states that form the edges with the basis correction, but before the bands mix. Extrapolating the mesh, from 16 and 32 points, changes that by 0.00 eV. The DFT code's own correction for the incomplete basis, taken from two further runs on that finer mesh, one without it and one with it and with the program's own choice of bands and screening cutoff, changes it by +0.08 eV. The self-energy's off-diagonal terms, which let the bands mix, are from one more run on that mesh, and change the gap by −0.37 eV. An edge lies between the mesh's points, where the correction is interpolated. The numerical error is about ±0.25 eV, mostly from the basis. The basis's share of that error isn't measured for this crystal, but is taken as 40% of the correction, and at least 0.25 eV. That of the mixing isn't estimated, and is left out.", "Where r²SCAN mixes Lu's filled 4f levels into the valence top, the off-diagonal terms can undo part of that and raise the top, though no second code has checked by how much.", "The weights Z, the gaps between the same states and any remark on the bands' order are for the states before they mix.", "The compact f levels of Lu converge very slowly with the basis in GW, so where they form a band edge, the gap rests on the DFT code's correction for that basis, and may be off by a few tenths of an eV. Its accuracy isn't established for Lu, where the error may be larger.", "The quasiparticle equation is linearised, but for the off-diagonal terms' effect, which is the difference between its roots with and without them. The weights Z are from the runs without the basis correction.", "The DFT code gives the quasiparticle levels and their correction for the basis, and our own scripts extrapolate them in k-points and interpolate them onto a denser mesh of k-points."]}, "run_times": {"this_property": ["G₀W₀@r²SCAN quasiparticle energies with their ground state, 2 runs (19 atoms, 669 bands, 100 eV screening cutoff): 21 s (16 k-points) and 80 s (32 k-points) on 16 vCPUs (AMD EPYC).", "r²SCAN single point with band energies, 2 runs (19 atoms, 54 k-points): 9 s (bands at 2 k-points) and 26 s (bands at 6 k-points) on 4 vCPUs.", "G₀W₀@r²SCAN quasiparticle energies without the basis correction, with their ground state (19 atoms, 32 k-points, 669 bands, 100 eV screening cutoff): 1.8 min on 4 vCPUs (Intel Xeon).", "G₀W₀@r²SCAN quasiparticle energies with the basis correction, with their ground state (19 atoms, 32 k-points, 523 bands, 100 eV screening cutoff): 2.2 min on 4 vCPUs (Intel Xeon).", "G₀W₀@r²SCAN quasiparticle energies with the basis correction and off-diagonal terms, with their ground state (19 atoms, 32 k-points, 523 bands, 100 eV screening cutoff): 5.7 min on 4 vCPUs (Intel Xeon).", "r²SCAN+SOC single point with band energies (19 atoms, 54 k-points, with a search for the band edges over many further k-points): 4 s on one H100 GPU.", "Together these used 68 vCPU-minutes and 4 s of an H100."]}}